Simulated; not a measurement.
{"formula": "Ba2GaBiO", "space_group": "P2_1/m", "property": "relaxed structure and formation energy", "method": {"name": "r²SCAN+rVV10", "program": "dft"}, "notes": ["A learned potential took the relaxation's first steps, and DFT finished it. No distortion of lower symmetry was looked for, except any that an order of spins or orbitals brings, so the crystal may be unstable against one.", "The values with spin–orbit coupling rest on a further run, with no atom moved. All the others leave it out.", "The hull is built from a list of measured and predicted phases of these elements, in the same method. Most of those were relaxed by a learned potential and then loosely by DFT, which in a few left the potential's cell as it was.", "Without spin–orbit coupling, which lowers free atoms of Tl, Pb, Bi and Po, the cohesive energy is too high.", "A label such as Ba1 counts that element's sites, in the structure's order.", "The formation energy is relative to bcc Ba, α-Ga, rhombohedral Bi and O₂ molecules.", "Our list of phases has no other structure of this formula, so none was compared.", "Without spin–orbit coupling, the gap in r²SCAN+rVV10 of a compound of Pb, Bi or Po can be far wider than the real one, as it is in PbTe and Bi₂Te₃."], "caution": "Some of these results are doubtful; see the notes after them.", "values": {"formation_energy_eV_per_atom": -1.581, "energy_above_hull_meV_per_atom": 68, "cohesive_energy_eV_per_atom": 4.16, "band_gap_eV": 0.27, "gap_is_direct": false, "least_direct_gap_eV": 0.48, "density_g_per_cm3": 6.14, "volume_Å3_per_atom": 30.82, "magnetic_order": "none", "formation_energy_with_spin_orbit_eV_per_atom": -1.573, "band_gap_with_spin_orbit_eV": 0.29, "least_direct_gap_with_spin_orbit_eV": 0.37, "dimensions_of_bonding": 3, "is_polar": false, "nearest_neighbours_Å": {"Ga–O": 1.9, "Ba–O": 2.51, "Ga–Bi": 3.0}, "neighbours": {"Ba1": "1 O at 2.51 Å, 4 Ga (3 at 3.47 and 1 at 3.62 Å) and 3 Bi (2 at 3.60 and 1 at 3.86 Å)", "Ba2": "2 O at 2.64 Å (121° apart), 4 Bi (1 at 3.54, 2 at 3.73 and 1 at 3.74 Å) and 2 Ga at 3.70 Å", "Ga": "1 O at 1.90 Å and 2 Bi at 3.00 Å", "Bi": "2 Ga at 3.00 Å (100° apart) and 7 Ba at 3.54 to 3.86 Å", "O": "1 Ga at 1.90 Å and 3 Ba (1 at 2.51 and 2 at 2.64 Å) [OGaBa₃ tetrahedron, angles 103 to 121°]"}, "lowest_mixture_of_other_formulas": [{"formula": "Ba2BiO", "space_group": "I4/m", "share_of_atoms": 0.457, "formation_energy_eV_per_atom": -2.017, "structure_is_from": "our own calculations"}, {"formula": "Ba3GaBi3", "space_group": "Cmce", "share_of_atoms": 0.2, "formation_energy_eV_per_atom": -0.986, "structure_is_by_analogy": true}, {"formula": "BaGa4", "space_group": "I4/mmm", "share_of_atoms": 0.184, "formation_energy_eV_per_atom": -0.527, "structure_is_from": "the Materials Project"}, {"formula": "Ba4Ga2O7", "space_group": "P2_1/c", "share_of_atoms": 0.159, "formation_energy_eV_per_atom": -2.722, "structure_is_from": "the Materials Project"}], "energy_above_that_mixture_meV_per_atom": 68}, "structure": {"cell": {"a": 6.906, "b": 4.588, "c": 10.061, "beta": 104.83}, "sites": [["Ba", "2e", 0.1881, 0.25, 0.4097], ["Ba", "2e", 0.7008, 0.25, 0.9079], ["Ga", "2e", 0.646, 0.25, 0.3264], ["Bi", "2e", 0.1723, 0.25, 0.7903], ["O", "2e", 0.3727, 0.25, 0.2243]], "relaxed_in": "r²SCAN+rVV10", "before_relaxation": {"source": "a calculated one from the Alexandria database", "space_group": "P2_1/m", "cell": {"a": 7.077, "b": 4.664, "c": 10.254, "beta": 105.95}, "sites": [["Ba", "2e", 0.1835, 0.25, 0.4083], ["Ba", "2e", 0.6991, 0.25, 0.9053], ["Ga", "2e", 0.6471, 0.25, 0.3289], ["Bi", "2e", 0.1739, 0.25, 0.7908], ["O", "2e", 0.3725, 0.25, 0.2289]]}}, "notes_on_the_results": {"notes": ["With a gap as narrow as this crystal's, r²SCAN+rVV10 can put the wrong valley lowest, as it does in Ge.", "No moments survive from a start with parallel spins.", "The band gap is indirect, from a point near k = (0.5, 0.13, 0) to the zone-boundary point k = (0.5, 0, −0.5). The least direct gap lies at the zone-boundary point k = (0.5, 0, −0.5). Here k is in the reciprocal axes of the conventional cell.", "Spin–orbit coupling changes the gap by at most a third, and on average narrows the direct gaps by under a third of the least one, so the bands are taken not to be inverted by it."], "on_the_method": {"known_error": "On compounds with a large volume per atom in our tests, it missed measured formation enthalpies by 0.06 eV per atom and volumes by 1.7% on average. Its competing phases and elements may have used any of our builds. Put on one zero, their energies agreed within 0.13 meV per atom in nine of ten, but about one magnetic run in fifty ended in another state."}}, "run_times": {"relaxation_and_ground_state": ["The learned potential PET-MAD, first guess at the structure, which DFT may not use (10 atoms): 13 s on 4 vCPUs (AMD EPYC).", "r²SCAN+rVV10 single point, 3 runs (10 atoms): from 10 s (36 k-points) to 18 s (120 k-points) on 4 vCPUs (AMD EPYC), summing to 44 s.", "r²SCAN+rVV10 relaxation (10 atoms, 72 k-points, 6 steps): 13 s on 16 vCPUs (AMD EPYC).", "r²SCAN+rVV10 single point with band energies, 2 runs (10 atoms, 80 k-points): 8 s (bands at 32 k-points) and 11 s (bands at 142 k-points) on 16 vCPUs (AMD EPYC).", "r²SCAN+rVV10+SOC single point with band energies, 2 runs (10 atoms, 36 k-points): 12 s (bands at 15 k-points) and 13 s (with a search for the band edges over many further k-points) on 16 vCPUs (AMD EPYC).", "Together these used 19 vCPU-minutes."]}}